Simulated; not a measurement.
{"material": "amorphous SiO₂/largely crystalline HfO₂ with an oxide layer of 75% B and 25% Pm", "family": "dipole layers between amorphous silica and largely crystalline hafnia", "design": {"dopant": "B", "codopant": "Pm", "share": 25}, "added_cations_1e14_per_cm2": {"B": 5.44, "Pm": 1.81}, "method": "Learned potentials made this structure. NEP89 quenched the two films, and PET-MAD relaxed them, and then, with every mass set to 25 u, melted the middle of the stack at 5000 K, held it at 3200 K for 4.5 ps, cooled it to 1400 K in 9 ps and then to 100 K, and relaxed it. r²SCAN in our DFT code at 500 eV (PAW, Γ point, dipole correction) then relaxed it for up to 12 steps, towards 0.12 eV/Å. Atoms tagged 0 stayed where the potentials put them, and those tagged 2 moved as one body. The undoped stacks' and crystalline oxides' values were calculated beforehand in our DFT code, with the same PAW files. A threshold shift is the vacuum step of a blank, which is the same stack with a layer of HfO₂, less this stack's. The learned potential is poor for open 4f shells, so it melted La in place of Pm, and only the DFT relaxation tells the two apart. There Pm is trivalent, with its 4f electrons held in the core, so their levels are left out of the gap.", "check_against_measurements": "This method missed its check: for six elements, differences between mean shifts were 0.32 V off, where 0.25 was allowed and predicting no change gives 0.44. That supports a large change's direction, and not its size. The other quantities are unchecked. No measured shift was compared for B. No measured shift was compared for Pm.", "limits": "There is no silicon channel, gate metal or fixed charge, and the layer was put at the interface by hand. The potentials have no explicit long-range electrostatics. PET-MAD's energies favour large dipoles more than r²SCAN's do, so it probably exaggerates differences between layers. The slab's free faces can set its gap. The melt's height is fixed by an assumed volume for each oxide, which the added thickness mostly repeats.", "note": "This is one small glass. Its step scatters from glass to glass by 0.6 to 1.2 V, depending on the layer, so only the mean of many is a prediction. A state's shares are as our DFT code divides it among the atoms, and another division would give other shares.", "caution": "Some of these results are doubtful; see the notes after them.", "zero_of_the_shifts": "The blank only adds HfO₂ to HfO₂, which should shift nothing, yet its vacuum step lies 0.26 ± 0.05 V from that of the stack with no layer, for an unknown cause. So the zero of these shifts is unsure by about that much, and those from the blank were mostly more negative than the measured ones.", "threshold_shift_of_all_cells_V": {"mean": -0.311, "standard_error": 0.077, "cells": 128, "mean_from_the_stack_with_no_layer": -0.047}, "r2SCAN": {"vacuum_step_hafnia_less_silica_eV": -1.268, "slab_gap_eV": 4.377, "highest_filled_state_shares": {"O": 0.95, "Si": 0.01, "Hf": 0.04, "B": 0.0, "Pm": 0.0}, "lowest_empty_state_shares": {"O": 0.4, "Si": 0.0, "Hf": 0.32, "B": 0.01, "Pm": 0.27}, "threshold_shift_V": 0.384, "largest_force_left_eV_per_angstrom": 0.089, "dopants": {"B": {"effective_coordination_number": 2.94, "oxygen_bond_angstrom": 1.37, "share_of_its_oxygens_on_Si": 0.33, "share_of_its_oxygens_on_Hf": 0.47}, "Pm": {"effective_coordination_number": 4.7, "oxygen_bond_angstrom": 2.32, "share_of_its_oxygens_on_Si": 0.6, "share_of_its_oxygens_on_Hf": 0.6}}, "Si_O_Si_bridges": 40, "oxygens_on_one_Si": 16, "O_O_bonds": 0}, "structure_from_the_learned_potentials": {"cell_angstrom": [10.5, 10.5, 29.0], "elements": "O Si O O O O Si O O O Si O O Si O O Si Si Si O O Si O O O Si Si O Si O O O Si O O Si Si O O Si O Si O Si O O O O Si Si O O Si O O Si O O Si O O O O O O O Si O O O Si O O O Hf O O O O O Hf O O Hf O O Hf O O O Hf O O O Hf O O O Hf O Hf O O O O O O O O O O O Hf O O Hf Hf Hf O O Hf O O Hf Hf Hf Hf Hf Hf Hf O O O Hf Hf Hf O O O O O O Hf O B O O O O B O O B Pm O B O Pm B O B O O O", "tags": "01001000101100110111010010110011010010011000100000010010000101110110111111221222111211221221211221211122211212222211212222212122211111112111121211111111111111111111", "positions_angstrom": [[7.891, 5.193, 6.543], [9.248, 1.757, 10.588], [6.822, 0.282, 8.273], [1.609, 0.13, 8.223], [1.645, 9.45, 11.435], [0.536, 1.276, 6.102], [8.693, 3.921, 7.207], [8.406, 7.182, 8.244], [2.903, 9.564, 15.658], [0.491, 7.145, 8.137], [8.91, 4.628, 10.324], [7.74, 1.878, 10.076], [2.058, 3.404, 5.593], [9.74, 7.282, 9.183], [9.736, 6.035, 10.279], [7.133, 9.194, 10.238], [4.563, 2.6, 8.482], [2.819, 8.201, 14.738], [2.33, 3.449, 15.076], [7.415, 4.794, 10.867], [5.439, 8.671, 7.976], [2.308, 7.94, 11.803], [3.94, 5.146, 5.454], [1.858, 6.798, 5.864], [2.943, 4.949, 9.943], [4.308, 0.776, 6.153], [6.044, 5.593, 11.256], [1.326, 7.584, 14.917], [6.03, 9.64, 9.127], [7.02, 7.79, 6.07], [8.269, 8.695, 12.542], [4.155, 2.196, 10.034], [7.302, 1.797, 8.539], [3.111, 7.534, 10.422], [4.41, 7.724, 5.709], [0.564, 7.515, 6.54], [8.54, 9.331, 11.08], [9.622, 7.086, 5.912], [4.414, 2.258, 5.404], [2.121, 0.434, 11.774], [9.651, 8.608, 10.113], [1.221, 1.483, 9.026], [6.127, 2.892, 8.579], [3.434, 6.524, 6.19], [1.247, 2.205, 15.209], [3.928, 3.719, 7.527], [5.436, 10.142, 5.796], [4.317, 1.161, 7.745], [8.194, 6.815, 6.664], [3.628, 3.622, 5.938], [8.135, 2.38, 7.255], [10.479, 0.323, 14.572], [0.884, 2.815, 6.522], [3.536, 6.479, 7.8], [10.111, 1.454, 9.25], [1.424, 10.497, 6.602], [8.848, 4.271, 8.768], [2.868, 0.084, 5.865], [5.616, 8.594, 6.36], [9.624, 3.3, 11.094], [0.703, 9.109, 6.283], [6.58, 6.761, 12.248], [1.576, 1.205, 13.084], [4.858, 10.342, 9.997], [10.112, 3.799, 6.434], [3.726, 0.75, 11.82], [3.694, 6.289, 9.464], [1.507, 2.741, 8.039], [5.295, 6.191, 9.907], [8.084, 10.374, 14.839], [7.71, 7.311, 13.281], [3.926, 7.124, 15.215], [2.842, 8.736, 18.788], [8.905, 7.018, 17.683], [10.128, 0.711, 22.066], [8.38, 10.095, 21.779], [10.282, 5.17, 15.815], [6.628, 9.773, 23.591], [8.379, 7.371, 21.587], [8.376, 2.121, 21.58], [10.031, 5.341, 17.709], [1.752, 4.446, 13.909], [3.23, 3.436, 19.413], [4.877, 8.625, 23.168], [10.132, 6.313, 19.95], [6.296, 3.556, 19.307], [1.377, 8.627, 23.172], [1.377, 4.848, 21.782], [6.508, 1.001, 19.856], [4.877, 10.096, 21.777], [8.377, 3.372, 23.166], [3.74, 2.796, 14.585], [8.378, 4.846, 21.78], [2.942, 6.31, 19.947], [8.393, 7.505, 19.503], [3.129, 2.08, 23.535], [3.132, 7.331, 23.544], [1.28, 6.431, 17.902], [6.628, 5.96, 22.071], [3.2, 0.893, 19.916], [0.405, 6.078, 14.087], [8.549, 1.744, 13.895], [4.875, 4.848, 21.78], [6.624, 7.332, 23.539], [6.627, 2.08, 23.534], [6.722, 8.544, 19.517], [4.286, 1.636, 17.447], [4.874, 7.372, 21.584], [7.022, 5.827, 19.748], [4.875, 2.121, 21.58], [10.124, 2.079, 23.538], [1.377, 10.096, 21.779], [3.127, 0.711, 22.065], [1.374, 7.374, 21.589], [0.766, 3.839, 18.59], [7.874, 1.976, 18.812], [8.379, 8.624, 23.17], [3.118, 10.312, 17.477], [3.126, 9.773, 23.592], [1.374, 2.124, 21.582], [4.876, 3.372, 23.166], [10.129, 9.771, 23.595], [10.125, 7.329, 23.548], [1.346, 7.59, 19.54], [10.127, 5.962, 22.074], [1.491, 2.147, 19.377], [1.376, 3.374, 23.168], [6.629, 0.709, 22.064], [3.126, 5.962, 22.072], [5.562, 6.331, 15.876], [4.99, 9.504, 17.761], [2.659, 4.146, 16.474], [6.297, 7.39, 17.34], [5.298, 2.543, 15.887], [2.746, 5.03, 18.253], [4.766, 2.102, 19.458], [6.627, 4.52, 23.593], [4.362, 6.099, 17.766], [1.361, 6.734, 12.29], [10.202, 0.947, 19.882], [6.962, 1.774, 17.148], [10.127, 4.52, 23.596], [4.921, 7.801, 18.871], [3.125, 4.52, 23.595], [7.222, 4.574, 19.223], [6.15, 1.36, 14.503], [9.175, 0.343, 11.431], [5.89, 4.378, 15.913], [1.716, 1.51, 10.57], [0.97, 1.255, 14.307], [5.014, 4.644, 12.046], [8.787, 0.115, 18.266], [7.417, 1.074, 14.366], [3.012, 3.835, 11.831], [8.404, 4.124, 18.615], [9.203, 0.615, 14.404], [6.937, 7.465, 14.728], [7.139, 9.418, 16.88], [9.77, 10.32, 19.167], [1.501, 0.905, 17.876], [4.313, 0.912, 10.59], [3.148, 8.44, 13.14], [10.118, 9.019, 19.466], [9.045, 6.411, 13.472]]}, "structure_after_r2SCAN": {"cell_angstrom": [10.5, 10.5, 29.0], "elements": "O Si O O O O Si O O O Si O O Si O O Si Si Si O O Si O O O Si Si O Si O O O Si O O Si Si O O Si O Si O Si O O O O Si Si O O Si O O Si O O Si O O O O O O O Si O O O Si O O O Hf O O O O O Hf O O Hf O O Hf O O O Hf O O O Hf O O O Hf O Hf O O O O O O O O O O O Hf O O Hf Hf Hf O O Hf O O Hf Hf Hf Hf Hf Hf Hf O O O Hf Hf Hf O O O O O O Hf O B O O O O B O O B Pm O B O Pm B O B O O O", "tags": "01001000101100110111010010110011010010011000100000010010000101110110111111221222111211221221211221211122211212222211212222212122211111112111121211111111111111111111", "positions_angstrom": [[7.891, 5.193, 6.543], [9.254, 1.794, 10.578], [6.822, 0.282, 8.273], [1.609, 0.13, 8.223], [1.661, 9.544, 11.218], [0.536, 1.276, 6.102], [8.693, 3.921, 7.207], [8.406, 7.182, 8.244], [2.897, 9.639, 15.324], [0.491, 7.145, 8.137], [8.914, 4.648, 10.316], [7.743, 1.893, 10.073], [2.058, 3.404, 5.593], [9.74, 7.282, 9.183], [9.741, 6.048, 10.273], [7.154, 9.219, 10.226], [4.563, 2.6, 8.482], [2.886, 8.239, 14.474], [2.394, 3.566, 14.723], [7.432, 4.837, 10.863], [5.439, 8.671, 7.976], [2.296, 8.036, 11.572], [3.94, 5.146, 5.454], [1.858, 6.798, 5.864], [3.025, 4.936, 9.951], [4.308, 0.776, 6.153], [6.075, 5.655, 11.24], [1.443, 7.526, 14.679], [6.03, 9.64, 9.127], [7.02, 7.79, 6.07], [8.358, 8.752, 12.48], [4.208, 2.175, 10.036], [7.302, 1.797, 8.539], [3.13, 7.588, 10.251], [4.41, 7.724, 5.709], [0.564, 7.515, 6.54], [8.581, 9.381, 11.02], [9.622, 7.086, 5.912], [4.414, 2.258, 5.404], [2.125, 0.479, 11.716], [9.672, 8.648, 10.05], [1.221, 1.483, 9.026], [6.127, 2.892, 8.579], [3.434, 6.524, 6.19], [1.313, 2.37, 15.034], [3.928, 3.719, 7.527], [5.436, 10.142, 5.796], [4.317, 1.161, 7.745], [8.194, 6.815, 6.664], [3.628, 3.622, 5.938], [8.135, 2.38, 7.255], [10.466, 0.458, 14.644], [0.884, 2.815, 6.522], [3.536, 6.479, 7.8], [10.116, 1.464, 9.247], [1.424, 10.497, 6.602], [8.848, 4.271, 8.768], [2.868, 0.084, 5.865], [5.616, 8.594, 6.36], [9.624, 3.328, 11.083], [0.703, 9.109, 6.283], [6.588, 6.861, 12.203], [1.521, 1.147, 13.03], [4.854, 10.312, 10.012], [10.112, 3.799, 6.434], [3.73, 0.779, 11.819], [3.73, 6.28, 9.435], [1.507, 2.741, 8.039], [5.33, 6.225, 9.883], [8.035, 10.607, 14.553], [7.757, 7.401, 13.187], [4.095, 7.275, 14.932], [2.865, 8.854, 18.42], [9.039, 7.142, 17.139], [10.121, 0.799, 21.528], [8.374, 10.183, 21.241], [10.407, 5.084, 15.417], [6.622, 9.861, 23.053], [8.372, 7.459, 21.049], [8.369, 2.21, 21.042], [10.073, 5.422, 17.26], [1.812, 4.492, 13.5], [3.26, 3.515, 18.925], [4.87, 8.714, 22.63], [10.091, 6.412, 19.423], [6.328, 3.613, 18.803], [1.37, 8.715, 22.634], [1.37, 4.937, 21.244], [6.523, 1.077, 19.33], [4.87, 10.184, 21.238], [8.37, 3.461, 22.628], [3.754, 2.87, 14.141], [8.371, 4.934, 21.241], [2.933, 6.424, 19.474], [8.28, 7.528, 18.922], [3.122, 2.168, 22.997], [3.125, 7.42, 23.006], [1.325, 6.523, 17.428], [6.621, 6.048, 21.532], [3.225, 0.969, 19.372], [0.455, 6.12, 13.752], [8.727, 1.972, 13.749], [4.868, 4.936, 21.242], [6.617, 7.42, 23.001], [6.62, 2.169, 22.995], [6.716, 8.708, 19.262], [4.328, 1.719, 16.952], [4.867, 7.461, 21.046], [7.037, 5.854, 19.278], [4.868, 2.21, 21.041], [10.117, 2.167, 23.0], [1.37, 10.185, 21.241], [3.12, 0.799, 21.526], [1.367, 7.463, 21.051], [0.846, 3.953, 18.111], [7.923, 2.021, 18.323], [8.372, 8.713, 22.632], [3.161, 10.416, 17.119], [3.119, 9.861, 23.054], [1.367, 2.212, 21.044], [4.869, 3.461, 22.627], [10.122, 9.86, 23.057], [10.118, 7.418, 23.01], [1.297, 7.721, 19.022], [10.12, 6.051, 21.535], [1.505, 2.241, 18.873], [1.369, 3.463, 22.63], [6.622, 0.798, 21.526], [3.119, 6.051, 21.534], [5.651, 6.44, 15.709], [5.042, 9.552, 17.322], [2.884, 4.33, 16.028], [6.517, 7.429, 17.216], [5.356, 2.683, 15.433], [2.791, 5.158, 17.837], [4.8, 2.198, 18.942], [6.62, 4.609, 23.055], [4.44, 6.267, 17.43], [1.243, 6.924, 12.02], [10.121, 1.07, 19.304], [6.993, 1.878, 16.646], [10.12, 4.608, 23.057], [4.952, 7.953, 18.595], [3.118, 4.609, 23.057], [7.259, 4.612, 18.736], [6.255, 1.699, 13.938], [9.205, 0.382, 11.412], [5.965, 4.504, 15.584], [1.757, 1.6, 10.546], [0.979, 1.329, 14.264], [5.091, 4.704, 12.065], [8.753, 0.131, 17.702], [7.508, 1.349, 14.023], [3.228, 3.71, 11.743], [8.441, 4.189, 18.129], [9.235, 0.801, 14.316], [7.03, 7.703, 14.637], [7.129, 9.471, 16.436], [9.748, 10.392, 18.612], [1.501, 0.972, 17.411], [4.336, 0.891, 10.594], [3.179, 8.483, 12.881], [10.134, 9.124, 18.946], [9.028, 6.426, 13.35]]}, "notes_on_the_results": {"known_limit": "Where our DFT code holds a lanthanide's 4f shell in the core, it uses pslibrary's PAW files with an added f projector. That projector was set by agreement with VASP, so a repeat in VASP isn't wholly independent. "}, "run_times": ["melt and quench of 2 cells with the learned potential PET-MAD, 64 runs (164 atoms): 3,337 to 7,454 s each on 4 vCPUs (AMD EPYC).", "r²SCAN relaxation in our DFT code, 128 runs (164 atoms): 127 to 736 s each on 16 vCPUs (AMD EPYC, Intel Xeon).", "HSE06 single point in our DFT code, 4 runs (164 atoms): 388 to 731 s each on 16 vCPUs (AMD EPYC, Intel Xeon)."]}